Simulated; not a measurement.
{"formula": "PdSnS", "space_group": "Pca2_1", "property": "lattice thermal conductivity", "of": {"temperature_K": 300}, "method": {"name": "the phonons' Boltzmann equation with three-phonon, four-phonon and isotope scattering, and wave-like tunnelling between branches, on forces from r²SCAN", "program": "The DFT code, phono3py 4.13 and FourPhonon 1.3, with our own scripts for the force constants", "known_error": "In our test of r²SCAN near 300 K on 44 crystals that are bonded in three dimensions, it lay typically 13% above single crystals' measured values and 50% above polycrystals', and one in ten was off by a factor of 2."}, "notes": ["The conductivity is a mean over directions, for the perfect lattice as it is at 0 K, whether or not that survives to this temperature.", "The force constants were fitted to the forces in 118 randomly displaced supercells, without the long-range forces of Born charges, for which the crystal's gap in r²SCAN is too narrow.", "The strongest bonds set the cubic forces' share, which says little of a loosely held atom.", "The carriers' medians are weighted by the heat that each mode carries, and that of the free path needn't be the product of the other two. These medians follow whichever modes still carry the heat, so more scattering can raise them.", "Branches are counted from the lowest at each wavevector.", "The phonons' mesh has 729 wavevectors, and a listed mode's share of the heat is that of all its equivalent wavevectors together. The modes nearest Γ also stand for the longer waves that the mesh misses, so their shares, and those of the lowest frequencies, depend on the mesh.", "Tunnelling between branches is in the conductivity, and is left out of the shares of the heat and of the medians.", "The grains' walls are taken to scatter every phonon. The values by axis within one grain include tunnelling.", "The crystal is taken as perfectly ordered, and any mixing of its elements on one kind of site, as in a solid solution, would usually lower the conductivity, and greatly if their masses differ widely.", "Wavevectors q are in the reciprocal axes of the conventional cell.", "The values leave out spin–orbit coupling."], "caution": "The crystal's structure or ground state is in some doubt; see the notes after the results.", "values": {"conductivity_W_per_m_K": 12, "conductivity_by_axis_W_per_m_K": {"a": 11, "b": 9.9, "c": 13}, "isotopically_pure_conductivity_W_per_m_K": 12, "conductivity_in_100_nm_grains_W_per_m_K": 5.4, "conductivity_by_axis_within_one_100_nm_grain_W_per_m_K": {"a": 5.5, "b": 4.3, "c": 6.3}, "frequency_below_which_heat_is_carried_in_100_nm_grains_cm-1": {"50%": 63, "90%": 111}, "percent_of_heat_by_the_lowest_three_branches_in_100_nm_grains": 71, "lattice_thermal_diffusivity_mm2_per_s": 5.9, "isochoric_heat_capacity_MJ_per_m3_K": 1.96, "heat_carriers": {"median_free_path_nm": 120, "median_speed_km_per_s": 2.4, "median_lifetime_ps": 40, "percent_of_heat_capacity_that_carries_half_the_heat": 0.94}, "frequency_below_which_heat_is_carried_cm-1": {"50%": 48, "90%": 90}, "percent_of_heat_by_frequency_cm-1": {"0 to 40": 35, "40 to 60": 28, "60 to 80": 22, "80 to 100": 7, "100 to 120": 3, "over 120": 4}, "percent_of_heat_by_branch": {"1": 24, "2": 28, "3": 33, "4": 3, "5": 3, "6": 1, "7 to 36": 8}, "modes_that_carry_the_most_heat": [{"branch": 3, "at": "q = (0, 0, 1/9)", "equivalent_wavevectors": 2, "frequency_cm-1": 31, "speed_km_per_s": 5.0, "lifetime_ps": 220, "percent_of_heat": 4.2}, {"branch": 3, "at": "q = (0, 1/9, 0)", "equivalent_wavevectors": 2, "frequency_cm-1": 31, "speed_km_per_s": 5.0, "lifetime_ps": 160, "percent_of_heat": 3.0}, {"branch": 3, "at": "q = (1/9, 0, 0)", "equivalent_wavevectors": 2, "frequency_cm-1": 30, "speed_km_per_s": 4.9, "lifetime_ps": 150, "percent_of_heat": 2.8}, {"branch": 3, "at": "q = (0, 1/9, 1/9)", "equivalent_wavevectors": 4, "frequency_cm-1": 40, "speed_km_per_s": 4.5, "lifetime_ps": 100, "percent_of_heat": 2.7}, {"branch": 3, "at": "q = (1/9, 0, 1/9)", "equivalent_wavevectors": 4, "frequency_cm-1": 40, "speed_km_per_s": 4.6, "lifetime_ps": 86, "percent_of_heat": 2.5}, {"branch": 3, "at": "q = (1/9, 1/9, 1/9)", "equivalent_wavevectors": 8, "frequency_cm-1": 48, "speed_km_per_s": 4.4, "lifetime_ps": 54, "percent_of_heat": 2.4}, {"branch": 3, "at": "q = (1/9, 1/9, 0)", "equivalent_wavevectors": 4, "frequency_cm-1": 40, "speed_km_per_s": 4.6, "lifetime_ps": 75, "percent_of_heat": 2.1}, {"branch": 2, "at": "q = (1/9, 1/9, 1/9)", "equivalent_wavevectors": 8, "frequency_cm-1": 29, "speed_km_per_s": 2.8, "lifetime_ps": 84, "percent_of_heat": 1.5}], "heat_capacity_weighted_anharmonic_linewidth_percent_of_frequency": 0.58, "cubic_forces_at_classical_thermal_displacements_percent_of_harmonic": 17, "four_phonon_percent_of_heat_carrying_phonons_scattering": 4, "tunnelling_percent_of_conductivity": 1}, "structure": {"cell": {"a": 6.181, "b": 6.186, "c": 6.15}, "sites": [["Pd", "4a", 0.0062, 0.2346, 0], ["Sn", "4a", 0.1128, 0.6354, 0.1096], ["S", "4a", 0.1228, 0.1299, 0.3764]], "relaxed_in": "r²SCAN", "starting_structure": "a calculated one from the Open Quantum Materials Database"}, "ground_state": {"method": "r²SCAN", "program": "dft", "energy_above_hull_meV_per_atom": 0, "magnetic_order": "none"}, "notes_on_the_results": {"notes": ["The conductivity would be 4% higher without four-phonon scattering, and 1% lower in the relaxation-time approximation.", "Our own correction for the longest sound waves, which phono3py's mesh samples poorly, gives 12% of the conductivity.", "By the fitted force constants, the lowest optical mode at Γ is 84 cm⁻¹, moving the atoms mostly along c, with 61% of its kinetic energy on Sn and 33% on Pd; and the lowest mode of the waves that double the cell, at q = (0, 1/2, 0), is 50 cm⁻¹, moving the atoms mostly along c, with 61% of its kinetic energy on Sn and 32% on Pd. A mode can be low because its atoms are heavy, so these shares needn't show which atom is held most loosely.", "A separate calculation of its harmonic spectrum, by frozen waves, found no imaginary mode at its own wavevectors.", "The remaining notes are on the crystal's structure and ground state.", "In r²SCAN, a gap as narrow as this crystal's is often half the real one, or less."]}, "run_times": {"this_property": ["Drawing of randomly displaced supercells: 2 s on 4 vCPUs (AMD EPYC).", "r²SCAN single point, 122 runs: from 10 s (36 atoms, 3×3×3 k-mesh) to 2.0 min (60 atoms, 24 k-points) on 16 vCPUs, summing to 59 min.", "phono3py and FourPhonon, phonon Boltzmann transport with three-phonon scattering and randomly sampled four-phonon processes, after a fit of force constants to given forces (12 atoms, 729 three-phonon q-points): 3.9 min on 16 vCPUs (Intel Xeon).", "Together these used 17 vCPU-hours."]}}